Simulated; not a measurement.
{"formula": "RbTiO(AsO4)", "space_group": "Pna2_1", "property": "the electronic and static permittivities, Born charges and optical vibrations at Γ", "method": {"name": "the dielectric response, starting from the crystal as relaxed in PBE0", "program": "our DFT code", "run_in": "PBE0", "as_run": ["Our DFT code calculated the response to a field and the vibrations at Γ by perturbation theory in PBE0, for the relaxed crystal. The force constants come from a coarser k-mesh than usual, and are corrected by the change that r²SCAN shows between the two."], "by_quantity": ["birefringence: PBE0, of the electrons alone, at long wavelengths; in size", "refractive index: PBE0, of the electrons alone, at long wavelengths"], "in_general": "Perturbation theory gives the electronic permittivity and, except in most magnets, the Born charges. Where it can't take the ground state's functional, another stands in. Harmonic vibrations give the ions' part. Against measurements, r²SCAN's electronic permittivity was typically 5% off (HSE06's 2%), at worst 31% high or 66% low, and the top frequency 3%. Across 120 crystals, r²SCAN's static permittivity was typically 4% off below 20, and 21% above. Our DFT code gives the electrons' response and force constants. A repeat uses VASP. Our own scripts take slopes where runs give only forces or Berry phases, impose symmetry and sum rules, find the modes, and apply Gonze and Lee's formulas."}, "notes": ["Our DFT code calculated the response to a field and the vibrations at Γ by perturbation theory in PBE0, for the relaxed crystal. The force constants come from a coarser k-mesh than usual, and are corrected by the change that r²SCAN shows between the two."], "structure": {"cell": {"a": 13.289, "b": 6.696, "c": 10.768}, "sites": [["Rb", "4a", 0.1092, 0.1935, 0], ["Rb", "4a", 0.1184, 0.7823, 0.2494], ["Ti", "4a", 0.1285, 0.5045, 0.5716], ["Ti", "4a", 0.2483, 0.7669, 0.8219], ["As", "4a", 0, 0.3319, 0.3153], ["As", "4a", 0.1799, 0.006, 0.5626], ["O", "4a", 0.0122, 0.5358, 0.6827], ["O", "4a", 0.0138, 0.4918, 0.432], ["O", "4a", 0.101, 0.8179, 0.8371], ["O", "4a", 0.1041, 0.1909, 0.2933], ["O", "4a", 0.1087, 0.2061, 0.5948], ["O", "4a", 0.1103, 0.8046, 0.5272], ["O", "4a", 0.2181, 0.5609, 0.6833], ["O", "4a", 0.2181, 0.4483, 0.4346], ["O", "4a", 0.243, 0.5446, 0.9395], ["O", "4a", 0.2431, 0.4604, 0.1834]], "relaxed_in": "PBE0", "starting_structure": "a measured one from the Crystallography Open Database"}, "values": {"electronic_permittivity": 3.25, "static_permittivity": 15.4, "refractive_index": 1.801, "birefringence": 0.074, "lowest_optical_vibration_at_Γ_in_cm⁻¹": 43, "highest_vibration_at_Γ_without_the_longitudinal_shift_in_cm⁻¹": 963, "highest_vibration_at_Γ_with_the_longitudinal_shift_in_cm⁻¹": 965}, "notes_on_the_results": {"notes": ["Electronic permittivity ε∞, with the ions held: 3.14 along a, 3.18 along b and 3.41 along c, with a mean of 3.25. Well below the gap and above the vibrations, the mean gives a refractive index of 1.801, and the birefringence is 0.074.", "Born charges in e, as means over directions, with their range over an element's sites: Rb +1.28, Ti +5.43 to +5.70, As +3.83 to +3.90, O −2.68 to −1.93.", "Static permittivity, with the ions free and the cell held: 12.4 along a, 13.5 along b and 20.3 along c, with a mean of 15.4. Of the 12.2 that the ions add to the mean, 0.78 comes from the vibration at 233 cm⁻¹ (kinetic energy 78% O and 17% As). The lowest vibration that adds 0.1 or more is at 43 cm⁻¹ (42% Rb, 31% O, 14% Ti and 14% As), and adds 0.23. The polar vibrations' mean frequency, weighted by what each adds and taken over inverse squares, is 133 cm⁻¹.", "Optical vibrations at Γ, without the longitudinal shift, run from 43 to 963 cm⁻¹, and number 189. The lowest one's kinetic energy is 42% Rb, 31% O, 14% Ti and 14% As, and the highest one's 85% O and 11% As. With the field that a long polar wave brings, the highest frequency in any direction is 965 cm⁻¹."]}, "run_times": {"this_calculation": ["Our DFT code, PBE0 DFPT Γ-point phonons with their ground state (64 atoms, 4 k-points): 5.3 h on 32 vCPUs (Intel Xeon).", "Our DFT code, r²SCAN DFPT Γ-point phonons with their ground state, 2 runs (64 atoms): 3.1 min (4 k-points) and 12 min (12 k-points) on 16 vCPUs.", "Our DFT code, PBE0 single point (64 atoms, 4 k-points): 2.7 min on 16 vCPUs (Intel Xeon).", "Our DFT code, PBE0 DFPT permittivity and Born charges with their ground state (64 atoms, 4 k-points): 21 min on 32 vCPUs (Intel Xeon).", "Together these used 187 vCPU-hours."]}}